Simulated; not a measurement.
{"material": "Pnma IrSi(101) on Pm-3m RuAl(100)", "family": "joints between two conductors", "design": {"substrate": "RuAl", "film": "IrSi", "fit": 1}, "method": "One abrupt interface between two stoichiometric slabs in vacuum, at 0 K, with the film strained to the substrate. Indices are on the axes of each space group's standard setting. Each crystal was relaxed beforehand in r²SCAN+rVV10 in VASP. The learned potential PET-MAD ranked its faces and endings, and with D3 chose the arrangement, and but for magnetic metals and some other magnets set the film's thinning and inner displacements and each slab's far face, which DFT holds as they are. r²SCAN+rVV10 in our DFT code (PAW, 480 eV, dipole correction) relaxed up to 6 Å on each side of the interface, and the same atoms of each slab alone, for up to three pairs of endings. The values are those of the pair with the highest work of separation less the cost of its two cuts, which is the potential's less what the bare slabs gain in DFT.", "check_against_measurements": {"summary": "The works were compared with published values for 30 pairs. The 6 pairs of solid elements, whose values rest on estimated surface energies, were 0.27 J/m² off (root mean square), but the 24 of a metal on a carbide, nitride or boride, mostly measured as liquid drops and then raised by 28% (the median by which the solid metals' calculated surface energies exceed their liquids' measured surface tensions), were 1.3 J/m² too high on average, and their differences hardly beat predicting none (1.15 against 1.26 J/m²). The work functions of 41 faces, nearly all of elements, were 0.31 eV off, and 0.11 eV too low on average. Works between other compounds, and the distance, are unchecked. About a fifth of the library was added after this comparison: most of its magnets, ordered alloys and semimetals, every crystal of over 24 atoms, and those with Pr, Nd or a noble gas.", "properties": {"work of separation": {"bar": "missed, with an error in a change of 1.18 J/m², against a bar of 0.45 and 1.44 for predicting no change", "least_change_taken_as_resolved": "1.45 J/m²"}, "contact potential": {"bar": "missed, with an error in a change of 0.41 eV, against a bar of 0.30 and 0.82 for predicting no change", "least_change_taken_as_resolved": "0.45 eV"}}}, "warnings": ["Nothing tests how far the two crystals would react in time, or whether this interface could be grown. Other faces, endings or oxygen contents can give very different values."], "substrate": {"formula": "RuAl", "space_group": "Pm-3m", "lattice_lengths_A": [2.979, 2.979, 2.979], "face": "(100)", "cells_in_the_ending": 1, "outer_planes_before_relaxing": "Ru, Al at 1.5 Å, Ru at 3.0 Å", "on_the_relaxed_bare_face": "each element's outermost atom lies at a depth of 0.0 Å for Ru and 1.4 Å for Al", "bare_work_function_eV": 4.47}, "film": {"formula": "IrSi", "space_group": "Pnma", "lattice_lengths_A": [5.529, 3.248, 6.244], "face": "(101)", "cells_in_the_ending": 1, "outer_planes_before_relaxing": "Si, Ir₂Si at 0.7 Å, Ir₂Si at 2.5 Å", "on_the_relaxed_bare_face": "each element's outermost atom lies at a depth of 0.0 Å for Si and 0.6 Å for Ir", "note": "The lattice lengths are the unstrained crystal's, and the bare levels the strained film's.", "bare_work_function_eV": 5.2}, "fit": "3 cells of IrSi(101) on 9 of RuAl(100), with [1-1-1] along [010], in 79.9 Å² and 144 atoms; the film is strained by +2.3% and −3.9% in the plane and +1.2% along its normal", "values": {"work_of_separation_J_per_m2": 5.23, "shortest_distance_across_A": 2.24, "contact_potential_eV": 0.73}, "standard_errors": {}, "definitions": {"work_of_separation_J_per_m2": "The energy to part the interface into two relaxed slabs, with the film still strained.", "shortest_distance_across_A": "The shortest distance between an atom of the substrate and one of the film.", "contact_potential_eV": "The film's work function less the substrate's, on the bare faces that join."}, "search": ["the learned potential PET-MAD, with D3's dispersion, relaxed 32 placings of 2 pairs of endings, and has a work of separation of 5.26 J/m² for this one", "RuAl ends, before relaxing and in one cell of its face, in Ru, Al at 1.5 Å, Ru at 3.0 Å", "IrSi ends, before relaxing and in one cell of its face, in Si, Ir₂Si at 0.7 Å, Ir₂Si at 2.5 Å"], "other_endings": [], "bonding": "shortest distance across 2.24 Å (Si–Ru, the film's atom first); contacts within 1.17 times their covalent radii and 0.7 Å of both atoms' shortest: Si–Ru 25.0 per nm² at 2.24–2.85 Å, Ir–Ru 20.0 per nm² at 2.58–2.96 Å", "structure": {"cell_A": [[-8.936, 0.0, 0.0], [-2.979, -8.936, 0.0], [0.0, 0.0, 36.0]], "symbols": "Al Ru Al Ru Al Ru Al Ru Al Ru Al Ru Al Ru Al Ru Al Ru Al Ru Al Ru Al Ru Al Ru Al Ru Al Ru Al Ru Al Ru Al Ru Al Ru Al Ru Al Ru Al Ru Al Ru Al Ru Al Ru Al Ru Al Ru Al Ru Al Ru Al Ru Al Ru Al Ru Al Ru Al Ru Al Ru Al Ru Si Si Ir Ir Ir Ir Si Si Si Si Ir Ir Ir Ir Si Si Si Si Ir Ir Ir Ir Si Si Si Si Ir Ir Ir Ir Si Si Si Si Ir Ir Ir Ir Si Si Si Si Ir Ir Ir Ir Si Si Si Si Ir Ir Ir Ir Si Si Si Si Ir Ir Ir Ir Si Si Si Si Ir Ir Ir Ir Si Si", "substrate_atoms": 72, "positions_from_the_learned_potential_A": [[-7.45, -4.47, 6.5], [-8.94, -5.96, 7.77], [-7.45, -4.47, 9.33], [-8.94, -5.96, 10.78], [-7.44, -4.48, 12.26], [-8.94, -5.98, 13.76], [-7.42, -4.54, 15.15], [-8.86, -6.09, 16.85], [-7.45, -1.49, 6.5], [-8.94, -2.98, 7.77], [-7.45, -1.49, 9.33], [-8.94, -2.98, 10.78], [-7.45, -1.48, 12.25], [-8.95, -2.98, 13.7], [-7.49, -1.43, 15.16], [-8.89, -3.13, 16.52], [-4.47, -4.47, 6.5], [-5.96, -5.96, 7.77], [-4.47, -4.47, 9.33], [-5.96, -5.96, 10.78], [-4.46, -4.46, 12.26], [-5.94, -5.96, 13.73], [-4.46, -4.39, 15.17], [-5.9, -5.87, 16.68], [-4.47, -1.49, 6.5], [-5.96, -2.98, 7.77], [-4.47, -1.49, 9.33], [-5.96, -2.98, 10.78], [-4.46, -1.48, 12.26], [-5.96, -2.96, 13.73], [-4.45, -1.48, 15.2], [-6.07, -2.91, 16.66], [-7.45, -7.45, 6.5], [-5.96, -0.0, 7.77], [-7.45, -7.45, 9.33], [-5.96, -0.0, 10.78], [-7.44, -7.45, 12.26], [-8.94, -8.93, 13.74], [-7.43, -7.46, 15.17], [-5.97, -0.04, 16.68], [-10.42, -4.47, 6.5], [-2.98, -5.96, 7.77], [-10.42, -4.47, 9.33], [-2.98, -5.96, 10.78], [-1.5, -4.48, 12.26], [-2.98, -5.97, 13.75], [-1.52, -4.52, 15.18], [-3.03, -5.96, 16.7], [-1.49, -1.49, 6.5], [-2.98, -2.98, 7.77], [-1.49, -1.49, 9.33], [-2.98, -2.98, 10.78], [-1.49, -1.49, 12.25], [-2.98, -2.97, 13.76], [-1.51, -1.53, 15.22], [-3.0, -3.0, 16.86], [-4.47, -7.45, 6.5], [-2.98, -0.0, 7.77], [-4.47, -7.45, 9.33], [-2.98, -0.0, 10.78], [-4.47, -7.45, 12.25], [-2.97, -0.0, 13.76], [-4.43, -7.46, 15.21], [-5.9, -8.86, 16.73], [-10.42, -7.45, 6.5], [-8.94, -0.0, 7.77], [-10.42, -7.45, 9.33], [-8.94, -0.0, 10.78], [-10.43, -7.45, 12.26], [-0.01, -0.0, 13.76], [-10.46, -7.46, 15.24], [-0.08, -0.21, 17.01], [-7.74, -7.93, 29.5], [-1.18, -0.28, 29.13], [-3.48, -1.1, 28.91], [-9.89, -7.1, 28.78], [-3.29, -7.87, 27.18], [-7.69, -7.91, 27.11], [-9.95, -8.76, 27.03], [-3.48, -1.1, 26.5], [-1.22, -0.29, 25.42], [-8.67, -7.53, 24.95], [-10.88, -8.42, 24.73], [-6.39, -8.41, 24.69], [-5.74, -0.34, 23.04], [-1.33, -0.2, 22.98], [-3.47, -1.19, 22.73], [-10.94, -8.44, 22.36], [-8.73, -7.56, 21.39], [-5.21, -8.77, 20.74], [-4.41, -0.93, 20.51], [-10.95, -6.94, 20.58], [-2.06, -1.18, 18.84], [-8.83, -7.92, 19.12], [-10.81, -7.41, 18.09], [-4.41, -1.39, 17.98], [-5.75, -1.97, 29.5], [-2.17, -3.25, 29.13], [-4.47, -4.08, 28.91], [-7.91, -1.14, 28.78], [-1.3, -1.91, 27.18], [-5.7, -1.95, 27.11], [-7.96, -2.81, 27.03], [-4.47, -4.08, 26.5], [-2.22, -3.27, 25.42], [-6.69, -1.57, 24.95], [-8.89, -2.46, 24.73], [-4.4, -2.46, 24.69], [-6.78, -3.26, 23.01], [-2.25, -3.27, 22.97], [-4.48, -4.12, 22.74], [-8.95, -2.41, 22.32], [-6.64, -1.63, 21.23], [-3.15, -2.9, 20.66], [-5.44, -3.81, 20.54], [-8.84, -0.83, 20.62], [-3.1, -4.81, 19.18], [-6.72, -1.46, 18.83], [-8.9, -2.2, 18.59], [-5.01, -4.27, 18.11], [-6.74, -4.95, 29.5], [-3.17, -6.23, 29.13], [-5.47, -7.06, 28.91], [-8.9, -4.12, 28.78], [-2.3, -4.89, 27.18], [-6.69, -4.93, 27.11], [-8.96, -5.78, 27.03], [-5.46, -7.06, 26.5], [-3.21, -6.25, 25.42], [-7.68, -4.55, 24.95], [-9.88, -5.44, 24.73], [-5.39, -5.43, 24.69], [-7.78, -6.1, 22.97], [-3.31, -6.25, 23.0], [-5.55, -7.07, 22.78], [-10.02, -5.37, 22.16], [-7.7, -4.54, 21.08], [-4.27, -5.98, 20.82], [-6.5, -6.68, 20.51], [-9.81, -3.59, 20.42], [-4.44, -7.38, 18.66], [-7.54, -4.34, 18.61], [-10.12, -4.5, 17.94], [-6.94, -7.22, 18.13]], "relaxed_positions_A": [[-7.45, -4.47, 6.5], [-8.94, -5.96, 7.77], [-7.45, -4.47, 9.33], [-8.94, -5.96, 10.78], [-7.44, -4.47, 12.27], [-8.94, -5.98, 13.77], [-7.43, -4.53, 15.17], [-8.85, -6.08, 16.86], [-7.45, -1.49, 6.5], [-8.94, -2.98, 7.77], [-7.45, -1.49, 9.33], [-8.94, -2.98, 10.78], [-7.45, -1.48, 12.26], [-8.95, -2.98, 13.74], [-7.5, -1.41, 15.2], [-8.88, -3.11, 16.56], [-4.47, -4.47, 6.5], [-5.96, -5.96, 7.77], [-4.47, -4.47, 9.33], [-5.96, -5.96, 10.78], [-4.46, -4.46, 12.27], [-5.93, -5.95, 13.76], [-4.44, -4.39, 15.21], [-5.88, -5.87, 16.69], [-4.47, -1.49, 6.5], [-5.96, -2.98, 7.77], [-4.47, -1.49, 9.33], [-5.96, -2.98, 10.78], [-4.47, -1.48, 12.27], [-5.96, -2.95, 13.76], [-4.44, -1.47, 15.23], [-6.08, -2.91, 16.66], [-7.45, -7.45, 6.5], [-5.96, -0.0, 7.77], [-7.45, -7.45, 9.33], [-5.96, -0.0, 10.78], [-7.43, -7.45, 12.27], [-8.94, -8.92, 13.77], [-7.42, -7.46, 15.19], [-5.95, -0.03, 16.71], [-10.42, -4.47, 6.5], [-2.98, -5.96, 7.77], [-10.42, -4.47, 9.33], [-2.98, -5.96, 10.78], [-1.49, -4.47, 12.27], [-2.98, -5.96, 13.78], [-1.5, -4.52, 15.22], [-3.01, -5.98, 16.73], [-1.49, -1.49, 6.5], [-2.98, -2.98, 7.77], [-1.49, -1.49, 9.33], [-2.98, -2.98, 10.78], [-1.49, -1.49, 12.26], [-2.97, -2.97, 13.79], [-1.51, -1.51, 15.27], [-2.99, -3.01, 16.91], [-4.47, -7.45, 6.5], [-2.98, -0.0, 7.77], [-4.47, -7.45, 9.33], [-2.98, -0.0, 10.78], [-4.47, -7.45, 12.26], [-2.96, -0.0, 13.78], [-4.42, -7.48, 15.24], [-5.9, -8.81, 16.79], [-10.42, -7.45, 6.5], [-8.94, -0.0, 7.77], [-10.42, -7.45, 9.33], [-8.94, -0.0, 10.78], [-10.43, -7.45, 12.27], [-0.02, -0.0, 13.77], [-10.46, -7.46, 15.27], [-0.09, -0.19, 17.02], [-7.79, -7.95, 29.55], [-1.24, -0.29, 29.19], [-3.54, -1.12, 28.97], [-9.95, -7.11, 28.83], [-3.34, -7.89, 27.24], [-7.74, -7.93, 27.17], [-10.01, -8.78, 27.09], [-3.53, -1.12, 26.55], [-1.28, -0.31, 25.47], [-8.73, -7.55, 25.0], [-10.93, -8.44, 24.79], [-6.44, -8.43, 24.74], [-5.78, -0.41, 23.09], [-1.37, -0.21, 23.04], [-3.51, -1.22, 22.79], [-10.96, -8.46, 22.42], [-8.73, -7.59, 21.46], [-5.32, -8.79, 20.79], [-4.47, -1.04, 20.54], [-11.02, -6.99, 20.62], [-2.08, -1.16, 18.87], [-8.84, -7.9, 19.18], [-10.82, -7.41, 18.16], [-4.43, -1.39, 18.02], [-5.81, -1.99, 29.55], [-2.23, -3.27, 29.19], [-4.53, -4.1, 28.97], [-7.96, -1.16, 28.83], [-1.36, -1.93, 27.24], [-5.76, -1.97, 27.17], [-8.02, -2.82, 27.09], [-4.53, -4.1, 26.55], [-2.27, -3.29, 25.47], [-6.74, -1.59, 25.0], [-8.95, -2.48, 24.79], [-4.46, -2.47, 24.74], [-6.81, -3.27, 23.06], [-2.28, -3.3, 23.03], [-4.51, -4.15, 22.82], [-8.99, -2.42, 22.38], [-6.7, -1.66, 21.25], [-3.16, -2.95, 20.73], [-5.45, -3.82, 20.61], [-8.87, -0.84, 20.69], [-3.11, -4.82, 19.21], [-6.79, -1.39, 18.83], [-8.93, -2.2, 18.66], [-5.01, -4.25, 18.14], [-6.8, -4.97, 29.55], [-3.22, -6.25, 29.19], [-5.52, -7.08, 28.97], [-8.95, -4.14, 28.83], [-2.35, -4.91, 27.24], [-6.75, -4.95, 27.17], [-9.01, -5.8, 27.09], [-5.52, -7.08, 26.55], [-3.26, -6.27, 25.47], [-7.74, -4.57, 25.0], [-9.94, -5.46, 24.79], [-5.45, -5.45, 24.74], [-7.81, -6.09, 23.04], [-3.34, -6.29, 23.06], [-5.6, -7.09, 22.83], [-10.05, -5.41, 22.19], [-7.73, -4.55, 21.14], [-4.27, -6.0, 20.87], [-6.52, -6.62, 20.57], [-9.81, -3.59, 20.48], [-4.45, -7.35, 18.72], [-7.52, -4.35, 18.64], [-10.12, -4.48, 17.98], [-6.95, -7.15, 18.2]], "largest_force_eV_per_A": 0.012}, "run_times": ["structure search with the learned potential PET-MAD and D3 (144 atoms): 405 s on 16 vCPUs (AMD EPYC).", "r²SCAN+rVV10 relaxation of a slab in our DFT code, 3 runs (72 to 144 atoms): 58 to 490 s each on 16 vCPUs (AMD EPYC).", "r²SCAN+rVV10 single point of a slab in our DFT code, 3 runs (72 to 144 atoms): 40 to 226 s each on 16 vCPUs (AMD EPYC)."]}